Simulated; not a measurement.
{"formula": "MgCd2O3", "space_group": "Cc", "property": "relaxed structure and formation energy", "method": {"name": "r²SCAN", "program": "dft", "known_error": "On oxides and halides in our tests, it missed measured formation enthalpies by 0.07 eV per atom and volumes by 1% on average. Its competing phases and elements may have used any of our builds. Put on one zero, their energies agreed within 0.13 meV per atom in nine of ten, but about one magnetic run in fifty ended in another state."}, "notes": ["A learned potential took the relaxation's first steps, and DFT finished it. No distortion of lower symmetry was looked for, except any that an order of spins or orbitals brings, so the crystal may be unstable against one.", "The hull is built from a list of measured and predicted phases of these elements, in the same method. Most of those were relaxed by a learned potential and then loosely by DFT, which in a few left the potential's cell as it was.", "A label such as Cd1 counts that element's sites, in the structure's order.", "The formation energy is relative to hcp Mg, hcp Cd and O₂ molecules.", "The gap of an oxide of Zn, Cd, In or tetravalent Sn in r²SCAN is often half the real one."], "values": {"formation_energy_eV_per_atom": -1.721, "energy_above_hull_meV_per_atom": 108, "cohesive_energy_eV_per_atom": 3.78, "band_gap_eV": 1.05, "gap_is_direct": true, "least_direct_gap_eV": 1.05, "density_g_per_cm3": 5.63, "volume_Å3_per_atom": 14.61, "magnetic_order": "none", "dimensions_of_bonding": 3, "is_polar": true, "nearest_neighbours_Å": {"Mg–O": 1.96, "Cd–O": 2.19}, "neighbours": {"Mg": "4 O (1 at 1.96, 1 at 1.97 and 2 at 1.98 Å) [MgO₄ tetrahedron]", "Cd1": "4 O (2 at 2.19, 1 at 2.20 and 1 at 2.21 Å) [CdO₄ tetrahedron, angles 105 to 112°]", "Cd2": "4 O (1 at 2.19 and 3 at 2.20 Å) [CdO₄ tetrahedron, angles 104 to 117°]", "O1": "2 Mg at 1.98 Å (118° apart) and 2 Cd at 2.20 and 2.21 Å", "O2": "1 Mg at 1.96 Å and 3 Cd (1 at 2.19 and 2 at 2.20 Å)", "O3": "1 Mg at 1.97 Å and 3 Cd (2 at 2.19 and 1 at 2.20 Å)"}, "shortest_distances_of_other_pairs_Å": {"Mg–Cd": 3.38, "Cd–Cd": 3.38, "Mg–Mg": 3.4}, "lowest_mixture_of_other_formulas": [{"formula": "CdO", "space_group": "Fm-3m", "share_of_atoms": 0.667, "formation_energy_eV_per_atom": -1.257, "structure_is_from": "the Materials Project"}, {"formula": "MgO", "space_group": "Fm-3m", "share_of_atoms": 0.333, "formation_energy_eV_per_atom": -2.973, "structure_is_from": "the Materials Project"}], "energy_above_that_mixture_meV_per_atom": 108}, "structure": {"cell": {"a": 5.968, "b": 10.457, "c": 5.924, "beta": 108.53}, "sites": [["Mg", "4a", 0, 0.0795, 0], ["Cd", "4a", 0.0026, 0.2433, 0.4986], ["Cd", "4a", 0.4964, 0.0841, 0.4985], ["O", "4a", 0.1088, 0.0676, 0.3522], ["O", "4a", 0.1174, 0.2349, 0.8893], ["O", "4a", 0.1526, 0.4147, 0.3887]], "relaxed_in": "r²SCAN", "before_relaxation": {"source": "a calculated one from the Alexandria database", "space_group": "Cc", "cell": {"a": 6.061, "b": 10.601, "c": 6.02, "beta": 108.64}, "sites": [["Mg", "4a", 0, 0.0796, 0], ["Cd", "4a", 0.0018, 0.2434, 0.4981], ["Cd", "4a", 0.4961, 0.084, 0.4981], ["O", "4a", 0.108, 0.0675, 0.3516], ["O", "4a", 0.1164, 0.2347, 0.8885], ["O", "4a", 0.1529, 0.4147, 0.3882]]}}, "notes_on_the_results": {"notes": ["Through its 4 O, Mg shares corners with 2 Mg (Mg–O–Mg 118°) and 10 Cd. Through its 4 O, each Cd shares corners with 5 Mg and 7 Cd (Cd–O–Cd 100 to 109°).", "Another structure of this formula, one from Alexandria in space group Cmc2_1, lies 23 meV per atom below the crystal. That structure has a formation energy of −1.743 eV per atom and 14.6 Å³ per atom, and is listed with 12 atoms in its primitive cell. On its own mesh of k-points, that structure's gap is 1.3 eV in r²SCAN.", "No moments survive from a start with parallel spins.", "The band gap is direct, at Γ."]}, "run_times": {"relaxation_and_ground_state": ["The learned potential PET-MAD, first guess at the structure, which DFT may not use (12 atoms): 12 s on 4 vCPUs (Intel Xeon).", "r²SCAN single point, 2 runs (12 atoms): 38 s (60 k-points, spin-polarised) and 42 s (240 k-points) on 4 vCPUs (Intel Xeon).", "r²SCAN relaxation (12 atoms, 60 k-points, 4 steps): 16 s on 4 vCPUs (AMD EPYC).", "r²SCAN single point with band energies (12 atoms, 60 k-points, bands at 94 k-points): 8 s on 16 vCPUs (AMD EPYC).", "r²SCAN single point with band energies (12 atoms, 60 k-points, bands at 5 k-points): 10 s on 4 vCPUs (AMD EPYC).", "Together these used 10 vCPU-minutes."]}}